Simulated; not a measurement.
{"formula": "SiC", "space_group": "P6_3mc", "property": "point defect", "of": {"defect": "Hf on C's site", "site": ["C", "2b", "1/3", "2/3", 0.4381]}, "method": {"name": "r²SCAN supercell at one k-point, searched from several starting structures in PBEsol, corrected for its size, and set against HSE06's band edges", "program": "VASP 6.6.1, with our DFT code for the band edges and the permittivity, and pydefect 0.10.1 for the correction", "known_error": "Twenty-nine levels of Ti to Cu, nearly all in tetrahedral semiconductors, were 0.2 eV from measured ones on average, but both in gaps of over 3.5 eV were 0.8 too high; formation energies were 0.5 eV off for Schottky and Frenkel pairs, nearly all in halides, and a like calculation of neutral oxygen vacancies was 0.8 eV off; those tests had no 4d or 5d guest."}, "notes": ["Spin–orbit coupling is left out, though it is strong in the 5d shell of Hf, so any level or spin that involves that shell is less sure.", "The remaining notes are on the crystal's structure and ground state.", "A crystal with this formula and space group has been made, but this one began from another, predicted structure, and needn't have the same arrangement of atoms.", "The gap in r²SCAN is typically 20 to 30% too narrow, by our tests."], "caution": "Some of these results are doubtful; see the notes after them.", "structure": {"cell": {"a": 3.078, "c": 10.076}, "sites": [["Si", "2a", 0, 0, 0], ["Si", "2b", "1/3", "2/3", 0.2501], ["C", "2a", 0, 0, 0.1874], ["C", "2b", "1/3", "2/3", 0.4381]], "relaxed_in": "r²SCAN", "starting_structure": "a calculated one from the Alexandria database"}, "values": {"stable_charges": null, "transition_levels": null, "formation_energy_with_fermi_level_at_valence_band_top_eV": null, "formation_energy_with_fermi_level_in_mid_gap_eV": null}, "ground_state": {"method": "r²SCAN", "program": "our DFT code", "energy_above_hull_meV_per_atom": 0, "magnetic_order": "none"}, "notes_on_the_results": {"notes": ["Charges from +4 to −2 were calculated, in a supercell of 96 atoms whose images lie 10.1 Å apart. There, at one mean-value k-point, away from Γ, VASP relaxed 75 defect structures with PBEsol, and then, with r²SCAN, the best at each charge that the defect held. A relaxation stops, often at its first step in the second functional, once it is predicted to gain under 4 meV more in the first or 8 meV in the second, and that gain is counted. One that runs out of steps may have up to 50 meV left. The size correction (after Kumagai and Oba) uses a static permittivity of 9.8 to 10.4 by axis. Each of two sites of C had its own search through the charges. The numbers here are for the site C2, on which the defect costs least in r²SCAN, to within 0.1 eV, in mid-gap.", "The band edges are HSE06's, by our DFT code, 3.1 eV apart. Aligned by the mean electrostatic potential, HSE06's valence-band top lies 0.49 eV below r²SCAN's, and its conduction-band bottom 0.04 eV above r²SCAN's, whose gap is 2.61 eV with the supercell's settings. Unless it is said below, a deep level stays put while those edges move, so its depth changes by that edge's shift.", "The defect's levels aren't settled, since not every starting structure settled in the search for a distortion that traps a hole there.", "What follows is what came out all the same, and none of it is settled. As the Fermi level rises through the gap, the defect's charge goes from +3 to +2, then +1, then 0, then −1. (+3/+2) lies 0.37 eV above the valence-band top and 2.77 eV below the conduction-band bottom. (+2/+1) lies 1.95 eV above the valence-band top and 1.19 eV below the conduction-band bottom. (+1/0) lies 2.52 eV above the valence-band top and 0.62 eV below the conduction-band bottom. (0/−1) lies 2.84 eV above the valence-band top and 0.31 eV below the conduction-band bottom.", "At a charge of 0, it has 4 C at 2.31 to 2.43 Å and 6 Si at 2.35 to 2.80 Å, where C had 4 Si at 1.89 Å (of which 1 Si is now 2.92 Å away), and lies 1.4 Å off the site, and one Si atom has moved 0.8 Å away from the defect's site. At a charge of −1, with one unpaired electron and 62% of the atoms' spin on one Hf, it has 4 C at 2.33 to 2.43 Å and 6 Si at 2.36 to 2.80 Å, where C had 4 Si at 1.89 Å (of which 1 Si is now 2.89 Å away), and lies 1.3 Å off the site, and one Si atom has moved 0.8 Å away from the defect's site. At a charge of +1, with one unpaired electron and 65% of the atoms' spin on one Hf, it has 4 C at 2.23 to 2.47 Å and 6 Si at 2.28 to 2.68 Å, where C had 4 Si at 1.89 Å (of which 1 Si is now 3.05 Å away), and lies 1.5 Å off the site. At a charge of +2, it has 4 C at 2.19 to 2.46 Å and 5 Si at 2.31 to 2.51 Å, where C had 4 Si at 1.89 Å (of which 1 Si is now 3.14 Å away), and lies 1.5 Å off the site. At a charge of +3, with one unpaired electron and 40% of the atoms' spin on one Hf, it has 4 C at 2.18 to 2.43 Å and 5 Si at 2.31 to 2.50 Å, where C had 4 Si at 1.89 Å (of which 1 Si is now 3.28 Å away), and lies 1.5 Å off the site.", "Formation energy, not settled: 9.83 eV with the Fermi level in mid-gap (6.32 eV at the valence-band top and 10.85 eV at the conduction-band bottom), under the conditions of growth that favour the defect most, with chemical potentials, counted from the elements at 0 K, of −1.71 eV for Hf and −0.60 eV for C, in equilibrium with solid HfSi from the Materials Project.", "At a charge of +1 the defect can capture a hole from the valence-band top, which frees 1.95 eV. Its luminescence isn't settled, since its levels aren't, so these numbers are only for information. The atoms then move, by 1.0 amu^½ Å in mass-weighted distance, and give 0.30 eV to phonons, so the emission peaks at 1.65 eV. Of that relaxation, 0.10 eV is the correction for the cell's size, mostly for the ions' polarisation beyond it. The motion and its forces are only those within the cell. By the forces that set off that motion, the phonons' mean energy is 80 meV, and so the Huang–Rhys factor is 3.7. That makes the band 0.36 eV wide at half its height in the cold, and 0.38 eV at 300 K. The two states' parabolas cross 2.3 eV up, which is the classical barrier to capture without light. Any error in HSE06's gap passes into these energies.", "Where Hf has a partly filled d or f shell, its levels are less sure, since r²SCAN misplaces such a shell. The spin isn't settled, since with two unpaired electrons the charge of 0 lies only about 0.06 eV higher than with none. Not every starting structure settled in the search for a distortion that traps a hole at a charge of 0, so a lower state at a charge of +1 may have been missed.", "The levels on the other site are only for information, and are from r²SCAN's energies, counted from HSE06's valence-band top. On C1 it costs 0.12 eV more in mid-gap, and has (+4/+3) at 0.24 eV; (+3/+2) at 0.91 eV; (+2/+1) at 1.82 eV; (+1/0) at 2.35 eV; (0/−1) at 3.06 eV.", "These further numbers aren't settled. At a charge of +1 the search for a trapped hole found one that is bound by 2.08 eV, but its level reached the gap's other edge, where this method can't follow it. The distortion that traps the hole costs 0.22 eV, so that its light would peak at 0.84 eV.", "Each charge's spin was chosen at a k-point that splits degenerate levels, and in PBEsol unless another came close there, so a higher one may be the true one. An electron that might trap itself beside it wasn't sought. Only the nearest neighbours are listed, so longer bonds may be left out. An element's sites are numbered in the order in which the structure lists them.", "No functional gave this defect settled charges or levels, so there are none to compare.", "Across a series of dopants on C's site in this crystal, r²SCAN, HSE06 and DD-RSH-CAM mostly agree on the trend of the levels that all three give as values. Among 26 dopants, 612 pairs of those levels have the same charges and lie at least 5% of the gap apart in some functional, and all three put 551 of these pairs in the same order. That leaves out any level that one of them doesn't settle, on which they may agree less. On whether a dopant can turn positive, negative, both or neither anywhere in the gap, they agree for 20 of the 24 whose stable charges all three give."]}, "run_times": {"this_property": ["Our DFT code, r²SCAN single point (8 atoms, 192 k-points): 10 s on 4 vCPUs (Intel Xeon).", "Our DFT code, HSE06 single point with band energies (8 atoms, 192 k-points, bands at 2 k-points): 10 s on 16 vCPUs (Intel Xeon).", "Our DFT code, r²SCAN single point with band energies (8 atoms, 300 k-points, bands at 4 k-points): 7 s on 4 vCPUs (Intel Xeon).", "Our DFT code, r²SCAN DFPT Γ-point phonons, permittivity and Born charges with their ground state (8 atoms, 192 k-points, further k-points of its own for the field's response): 13 s on 16 vCPUs (Intel Xeon).", "pydefect, finite-size charge corrections, 87 runs: 2 to 4 s each on 4 vCPUs, summing to 3.0 min.", "Its runs, timed or not, include those on the perfect crystal, and any on an element, but not those behind its hull of competing phases."]}}